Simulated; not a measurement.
{"subject": "A step of wet etching: the Ti–N bond of Ti(OH)₃–NH₂, attacked in water by HO₂⁻, keeping its O–O bond, with 3 further water molecules", "context": "The cluster is a free molecule that stands for one site of the oxidised surface of a nitride of Ti, with no lattice to hold it. A metal starts with at most four neighbours here, fewer than it has in many solids, and so may react far more easily than its film. Its levels include its uptake of water, which is taken to be fast, so they aren't like for like with a nonmetal's. It can take up only the case's own few waters, which it shares with any second metal, so it may still have too few. The etchant is met in the SC-1 clean. Clusters and etchants are crossed systematically, so this needn't be a workable etch, and one step's rate isn't a film's etch rate.", "cluster_smiles": "[OH][Ti:1]([OH])([OH])[NH2:2]", "etchant_smiles": "[O-:3]O", "numbered_atoms": "1 is the centre, 2 leaves it, and 3 or an atom like it attacks. Protons on N, O, S and halogens are free to move, so the names are of the starting forms.", "total_charge": -1, "method": {"search": "A learned potential (OrbMol-v2), with a correction for the solvent that we fitted to DFT, searched at random for the complexes, intermediates and saddles, with protons passing directly or by way of the other molecules. It kept only paths on which the named etchant breaks the named bond, though a water may bind the centre too, and which leave the cluster's other bonds whole. So an attack by another of the molecules, on another bond or on a capping group may be faster. Most of that search ran on a quicker network that we taught to copy the potential, which then refined the lowest. A second search tried more of the waters on each metal, and other ways of sharing them and their protons, at the minima and saddles of the likelier paths, and a third did so again at those that then seemed to decide the barrier. DFT converged those that seemed clearly lower, and ωB97M-V chose among them. B3LYP-D4 binds each of a metal's ligands about 10 kJ/mol more weakly than ωB97M-V. That, and its liking for H₃O⁺, were then allowed for in choosing those forms, the paths and the side wells. All structures are closed shells, so no path by way of radicals, or of the solid's own electrons and holes, was searched.", "structures_and_vibrations": "B3LYP-D4 in PySCF, in a C-PCM continuum of water with SMD's radii (but at least 2 Å for metals), then converged the lowest candidates, followed each saddle downhill to both its ends by relaxations in short steps, and gave the vibrations, by differences of its forces. Its basis is def2-SVP on H to F, and def2-TZVP on heavier atoms without the main groups' f functions, with diffuse functions on N, chalcogens and halogens. Every structure, vibration and energy here is from DFT or beyond. ", "energies": "Final energies are single points by PySCF, in the def2-TZVPD basis with density fitting, in SMD's continuum of water at 25 °C, with SMD18's radii for Br and I and at least 2 Å for each metal. Elements past Kr have def2's scalar-relativistic core potentials, and there is no other relativity, no spin–orbit coupling and no counterpoise correction. The second continuum is C-PCM, with 1.2 times the van der Waals radii (1.32 Å for H, and at least 2.4 Å for metals) and no surface tensions. The values in a vacuum are on the same structures. There most ions with two or more negative charges don't bind their last electrons, which only the basis holds in. CCSD(T) is a composite estimate of its basis limit in a vacuum, with ωB97M-V's solvation energy added: Hartree–Fock in quadruple zeta, MP2's correlation extrapolated from triple and quadruple zeta (both by PySCF), and Psi4's DLPNO-CCSD(T) less its local MP2 in triple zeta, with its normal cut-offs, but for a tight one on pairs and looser ones on triples. The bases are jun-cc-pV(n+d)Z for H, B to F and Al to Cl, cc-pwCVnZ for the d block, and aug-cc-pwCVnZ less its highest diffuse shell for the heavier p block, with core potentials from Cu on. The d block's outer cores and the heavier p block's d shells are correlated, and other cores are frozen. On 14 small reactions of ours, the local approximation was 0.014 eV (0.6% of their mean size) from canonical CCSD(T) on average, and at most 0.04 eV (3%), and bound every complex a little too weakly.", "charges_and_bond_orders": "Charges, Wiberg's bond orders (both in intrinsic atomic orbitals) and frontier levels are ωB97M-V's in SMD. Atoms are numbered by their lines in that point's own structure, and angles are in degrees.", "free_energies": "A free energy adds to each method's energy the zero-point and thermal terms of a rigid rotor and harmonic oscillator, with Grimme's free-rotor entropy for soft modes, at 1 mol/L. Each state is the lowest arrangement that was found for it, with no symmetry number or entropy of conformers, so values are for one bond. Changes of conformer and of hydrogen bonds, the moves of protons away from an intermediate's centre or within the reactants' and products' complexes, and a metal's uptake of water are all taken to be fast.", "barriers_and_rates": "The barrier is the largest rise in free energy along the path, from the separate reactants, their complex, or any intermediate that is reached before that rise's top. B3LYP-D4, with estimated thermal terms, judges which minima off the path are so reached. But where such a minimum seemed deep enough to raise the barrier, and its way in lay within about 30 kJ/mol of that top, ωB97M-V at 25 °C settles it for all methods. Every method's barrier is along the path that is lowest by ωB97M-V, which needn't be its own lowest. Rates are Eyring's, with no tunnelling or recrossing. The continuum is that of pure water at 25 °C at every temperature, which is a rough stand-in for a hot or concentrated bath, and its own entropy is counted in the energy. Bringing molecules together costs a gas's entropy here, so a barrier from the separate reactants probably grows too fast with temperature, by roughly 15 kJ/mol in 100 K, and these rates give no reliable activation energy."}, "known_errors": "These calculations missed their check against measurements, in every method. On 31 measured rates of molecules in water, ωB97M-V's barriers are 13 kJ/mol (17%) off on average, which is over a hundredfold in rate. It orders 49 of 53 clearly different pairs of molecules' rates rightly, but its differences are about as far off as the measured ones are large. Against 19 etch rates of Si, Ge and their compounds, each taken as one site's barrier, it's 27 kJ/mol (30%) off, and orders only 16 of 21 clear pairs rightly, so it doesn't predict selectivities. Its 22 activation energies are 30 kJ/mol (51%) too low on average. No molecule tested an oxidation, fluoride's attack on Si, or any bond of Si or Ge but Si–O, and nothing tested HfO₂, ZrO₂, a low-k film or any III–V compound but AlN. For metals, ωB97M-V's barriers are 15 kJ/mol (29%) too low on average for eight exchanges on dissolved Al and Ga. Against nine etch rates of metals' oxides they are 44 (54%) too low, and order only 8 of 14 clear pairs rightly. In our own tests, three new searches in place of the one, with an earlier and less thorough way of following them up, moved 102 barriers by 4 kJ/mol (6%) on average, 13 of them by over 10, and by at most 26. Converging and vibrating the structures again in a triple-zeta basis on every atom moved 21 smaller cases' barriers by 1.2 kJ/mol (1.4%) on average, and by at most 4. The forces leave out the grid's response. Adding it, on a finer grid, moved 34 structures' free energies by 0.3 kJ/mol on average (0.4% of a typical barrier), and by at most 3.", "separate_reactants": {"about": "The zero of every level is the cluster alone at 1 mol/L, and the etchant together with its waters at 1 mol/L, each in the continuum. The cluster's form has NH₃(Ti) and O(Ti) in place of the named form's NH₂(Ti) and OH(Ti), since none was found that is clearly lower by ωB97M-V. Its metal has taken up no more water there, so the other levels include any that it then binds. The etchant's waters are arranged as in a further search, for forms with fewer hydrogen bonds, whose softer vibrations lower the free energy. ", "cluster": {"centre": "Ti2", "centre's_charge": 1.43, "centre's_neighbours": [{"atoms": "Ti2–N1", "group": "NH₃, which leaves", "length_ang": 2.144, "bond_order": 0.42, "charge": -0.8, "hydrogen_bonds_accepted": 0}, {"atoms": "Ti2–O3", "group": "OH", "length_ang": 1.855, "bond_order": 0.87, "charge": -0.86, "hydrogen_bonds_accepted": 0, "angle_from_the_leaving_atom": 107}, {"atoms": "Ti2–O4", "group": "O", "length_ang": 1.659, "bond_order": 1.81, "charge": -0.78, "hydrogen_bonds_accepted": 0, "angle_from_the_leaving_atom": 105}, {"atoms": "Ti2–O5", "group": "OH", "length_ang": 1.855, "bond_order": 0.87, "charge": -0.86, "hydrogen_bonds_accepted": 0, "angle_from_the_leaving_atom": 107}], "highest_filled_eV": -11.092, "lowest_empty_eV": 0.663}, "etchant_with_its_waters": {"molecules": "HO₂⁻ + 3 H₂O", "highest_filled_eV": -8.871, "imaginary_modes_counted_as_real_per_cm": ["54i"]}}, "mechanism": "binding first: the metal takes a new group, beside its waters or in place of one, and the bond breaks afterwards", "lowest_path_found": [{"point": "the reactants' complex", "molecules": "TiH₆NO₄⁻ + H₂O₂ + 2 H₂O", "free_energy_at_25_C_kJ_per_mol": {"ωB97M-V": -29.7, "PBE0-D3(BJ)": -26.7, "r²SCAN-D4": -32.0, "LC-ωPBE-D3(BJ)": -23.5, "ωB97M-V in C-PCM": -38.4}, "energy_without_thermal_terms_by_ωB97M-V_kJ_per_mol": -110.4, "centre": "Ti2", "centre's_charge": 1.4, "centre's_neighbours": [{"atoms": "Ti2–N5", "group": "NH₃, which leaves", "length_ang": 2.258, "bond_order": 0.31, "charge": -0.79, "hydrogen_bonds_accepted": 0}, {"atoms": "Ti2–O1", "group": "OH", "length_ang": 1.972, "bond_order": 0.57, "charge": -0.89, "hydrogen_bonds_accepted": 1, "angle_from_the_leaving_atom": 79}, {"atoms": "Ti2–O3", "group": "OH", "length_ang": 1.934, "bond_order": 0.69, "charge": -0.87, "hydrogen_bonds_accepted": 1, "angle_from_the_leaving_atom": 159}, {"atoms": "Ti2–O4", "group": "O", "length_ang": 1.674, "bond_order": 1.77, "charge": -0.8, "hydrogen_bonds_accepted": 0, "angle_from_the_leaving_atom": 97}, {"atoms": "Ti2–O10", "group": "OH", "length_ang": 1.963, "bond_order": 0.59, "charge": -0.9, "hydrogen_bonds_accepted": 1, "angle_from_the_leaving_atom": 79}]}, {"point": "saddle 1", "what": "Between the two ends of its descents, Ti2–O6 forms, H18 moves from O6 to O8 and H20 moves from O8 to O9.", "unstable_mode_per_cm": "672i", "that_mode_mostly_changes": ["O6–H18", "O8–H18"], "free_energy_at_25_C_kJ_per_mol": {"ωB97M-V": -5.9, "PBE0-D3(BJ)": 0.0, "r²SCAN-D4": -15.4, "LC-ωPBE-D3(BJ)": 0.6, "ωB97M-V in C-PCM": -12.2}, "energy_without_thermal_terms_by_ωB97M-V_kJ_per_mol": -72.9, "centre": "Ti2", "centre's_charge": 1.36, "centre's_neighbours": [{"atoms": "Ti2–N5", "group": "NH₃, which leaves", "length_ang": 2.247, "bond_order": 0.33, "charge": -0.79, "hydrogen_bonds_accepted": 0}, {"atoms": "Ti2–O1", "group": "OH", "length_ang": 1.944, "bond_order": 0.66, "charge": -0.87, "hydrogen_bonds_accepted": 1, "angle_from_the_leaving_atom": 153}, {"atoms": "Ti2–O3", "group": "OH", "length_ang": 1.903, "bond_order": 0.79, "charge": -0.88, "hydrogen_bonds_accepted": 0, "angle_from_the_leaving_atom": 89}, {"atoms": "Ti2–O4", "group": "O", "length_ang": 1.669, "bond_order": 1.83, "charge": -0.77, "hydrogen_bonds_accepted": 0, "angle_from_the_leaving_atom": 98}, {"atoms": "Ti2–O6", "group": "O(O)", "length_ang": 2.503, "bond_order": 0.15, "charge": -0.55, "hydrogen_bonds_accepted": 1, "angle_from_the_leaving_atom": 77}, {"atoms": "Ti2–O9", "group": "OH₂", "length_ang": 2.232, "bond_order": 0.27, "charge": -0.75, "hydrogen_bonds_accepted": 0, "angle_from_the_leaving_atom": 79}], "other_changing_bonds": [{"atoms": "O6–H18", "length_ang": 1.233, "bond_order": 0.4}, {"atoms": "O8–H18", "length_ang": 1.186, "bond_order": 0.46}]}, {"point": "intermediate 1", "what": "an intermediate with the bond whole, and a new group other than water on the metal", "molecules": "TiH₆NO₅⁻ + 3 H₂O", "free_energy_at_25_C_kJ_per_mol": {"ωB97M-V": -34.5, "PBE0-D3(BJ)": -31.5, "r²SCAN-D4": -40.4, "LC-ωPBE-D3(BJ)": -27.4, "ωB97M-V in C-PCM": -42.8}, "energy_without_thermal_terms_by_ωB97M-V_kJ_per_mol": -116.6, "centre": "Ti2", "centre's_charge": 1.38, "centre's_neighbours": [{"atoms": "Ti2–N5", "group": "NH₃, which leaves", "length_ang": 2.236, "bond_order": 0.34, "charge": -0.79, "hydrogen_bonds_accepted": 0}, {"atoms": "Ti2–O1", "group": "OH", "length_ang": 1.956, "bond_order": 0.62, "charge": -0.84, "hydrogen_bonds_accepted": 2, "angle_from_the_leaving_atom": 153}, {"atoms": "Ti2–O3", "group": "OH", "length_ang": 1.918, "bond_order": 0.7, "charge": -0.87, "hydrogen_bonds_accepted": 1, "angle_from_the_leaving_atom": 86}, {"atoms": "Ti2–O4", "group": "O", "length_ang": 1.668, "bond_order": 1.81, "charge": -0.78, "hydrogen_bonds_accepted": 0, "angle_from_the_leaving_atom": 97}, {"atoms": "Ti2–O6", "group": "O(O)", "length_ang": 2.027, "bond_order": 0.49, "charge": -0.55, "hydrogen_bonds_accepted": 1, "angle_from_the_leaving_atom": 75}]}, {"point": "saddle 2", "what": "Between the two ends of its descents, Ti2–N5 breaks.", "unstable_mode_per_cm": "109i", "that_mode_mostly_changes": ["Ti2–N5"], "free_energy_at_25_C_kJ_per_mol": {"ωB97M-V": -21.2, "PBE0-D3(BJ)": -20.2, "r²SCAN-D4": -34.5, "LC-ωPBE-D3(BJ)": -10.5, "ωB97M-V in C-PCM": -37.2}, "energy_without_thermal_terms_by_ωB97M-V_kJ_per_mol": -96.1, "centre": "Ti2", "centre's_charge": 1.36, "centre's_neighbours": [{"atoms": "Ti2–N5", "group": "NH₃, which leaves", "length_ang": 3.074, "bond_order": 0.05, "charge": -0.86, "hydrogen_bonds_accepted": 1}, {"atoms": "Ti2–O1", "group": "OH", "length_ang": 1.928, "bond_order": 0.67, "charge": -0.88, "hydrogen_bonds_accepted": 1, "angle_from_the_leaving_atom": 68}, {"atoms": "Ti2–O4", "group": "O", "length_ang": 1.683, "bond_order": 1.69, "charge": -0.79, "hydrogen_bonds_accepted": 1, "angle_from_the_leaving_atom": 172}, {"atoms": "Ti2–O6", "group": "O(O)", "length_ang": 1.965, "bond_order": 0.55, "charge": -0.55, "hydrogen_bonds_accepted": 0, "angle_from_the_leaving_atom": 78}, {"atoms": "Ti2–O7", "group": "OH(O)", "length_ang": 2.153, "bond_order": 0.28, "charge": -0.42, "hydrogen_bonds_accepted": 0, "angle_from_the_leaving_atom": 73}, {"atoms": "Ti2–O10", "group": "OH", "length_ang": 1.891, "bond_order": 0.79, "charge": -0.89, "hydrogen_bonds_accepted": 0, "angle_from_the_leaving_atom": 77}]}, {"point": "the products' complex", "molecules": "TiH₃O₅⁻ + NH₃ + 3 H₂O", "free_energy_at_25_C_kJ_per_mol": {"ωB97M-V": -60.7, "PBE0-D3(BJ)": -67.9, "r²SCAN-D4": -80.2, "LC-ωPBE-D3(BJ)": -52.8, "ωB97M-V in C-PCM": -78.4}, "energy_without_thermal_terms_by_ωB97M-V_kJ_per_mol": -123.4, "centre": "Ti2", "centre's_charge": 1.46, "centre's_neighbours": [{"atoms": "Ti2–N5", "group": "NH₃, which leaves", "length_ang": 3.979, "bond_order": 0, "charge": -0.82, "hydrogen_bonds_accepted": 1}, {"atoms": "Ti2–O1", "group": "OH", "length_ang": 1.816, "bond_order": 0.98, "charge": -0.81, "hydrogen_bonds_accepted": 1}, {"atoms": "Ti2–O3", "group": "OH", "length_ang": 1.907, "bond_order": 0.71, "charge": -0.85, "hydrogen_bonds_accepted": 1}, {"atoms": "Ti2–O4", "group": "OH", "length_ang": 1.887, "bond_order": 0.77, "charge": -0.84, "hydrogen_bonds_accepted": 1}, {"atoms": "Ti2–O6", "group": "O(O)", "length_ang": 1.897, "bond_order": 0.72, "charge": -0.53, "hydrogen_bonds_accepted": 0}, {"atoms": "Ti2–O7", "group": "O(O)", "length_ang": 1.89, "bond_order": 0.74, "charge": -0.52, "hydrogen_bonds_accepted": 0}]}], "barrier": {"at_25_C_kJ_per_mol": {"ωB97M-V": 23.8, "PBE0-D3(BJ)": 26.7, "r²SCAN-D4": 16.6, "LC-ωPBE-D3(BJ)": 24.1, "ωB97M-V in C-PCM": 26.2}, "range_over_the_methods_kJ_per_mol": 10.1, "that_range_as_percent_of_ωB97M-V's_barrier": 42, "by_ωB97M-V_it_runs": "from the reactants' complex to saddle 1", "its_parts_by_ωB97M-V_kJ_per_mol": {"energy_in_a_vacuum": 56.7, "the_continuum": -19.2, "zero_point_energy": -12.2, "thermal_enthalpy": -0.4, "minus_T_times_entropy": -1.1}, "the_same_rise_by_the_structures'_B3LYP-D4_kJ_per_mol": 26.7}, "rates": [{"celsius": 25, "barrier_by_ωB97M-V_kJ_per_mol": 23.8, "log10_of_the_rate_per_second_with_1_mol_per_L_of_etchant": {"ωB97M-V": 8.6, "PBE0-D3(BJ)": 8.1, "r²SCAN-D4": 9.9, "LC-ωPBE-D3(BJ)": 8.6, "ωB97M-V in C-PCM": 8.2}}, {"celsius": 80, "barrier_by_ωB97M-V_kJ_per_mol": 23.7, "log10_of_the_rate_per_second_with_1_mol_per_L_of_etchant": {"ωB97M-V": 9.4, "PBE0-D3(BJ)": 8.9, "r²SCAN-D4": 10.4, "LC-ωPBE-D3(BJ)": 9.3, "ωB97M-V in C-PCM": 9.0}}], "another_path": {"mechanism": "binding first: the metal takes a new group, beside its waters or in place of one, and the bond breaks afterwards", "points": ["the reactants' complex", "saddle 1", "intermediate 1", {"point": "saddle 3", "what": "Between the two ends of its descents, Ti2–O6 forms.", "unstable_mode_per_cm": "120i", "that_mode_mostly_changes": ["Ti2–O6"], "free_energy_at_25_C_kJ_per_mol": {"ωB97M-V": -1.9, "PBE0-D3(BJ)": -3.6, "r²SCAN-D4": -22.2, "LC-ωPBE-D3(BJ)": 9.1, "ωB97M-V in C-PCM": -15.4}, "energy_without_thermal_terms_by_ωB97M-V_kJ_per_mol": -69.7, "centre": "Ti2", "centre's_charge": 1.49, "centre's_neighbours": [{"atoms": "Ti2–N5", "group": "NH₃, which leaves", "length_ang": 2.322, "bond_order": 0.26, "charge": -0.81, "hydrogen_bonds_accepted": 0}, {"atoms": "Ti2–O1", "group": "OH", "length_ang": 1.857, "bond_order": 0.88, "charge": -0.83, "hydrogen_bonds_accepted": 0, "angle_from_the_leaving_atom": 84}, {"atoms": "Ti2–O3", "group": "OH", "length_ang": 1.85, "bond_order": 0.89, "charge": -0.86, "hydrogen_bonds_accepted": 0, "angle_from_the_leaving_atom": 82}, {"atoms": "Ti2–O4", "group": "OH", "length_ang": 1.876, "bond_order": 0.79, "charge": -0.84, "hydrogen_bonds_accepted": 1, "angle_from_the_leaving_atom": 82}, {"atoms": "Ti2–O6", "group": "O(O)", "length_ang": 2.69, "bond_order": 0.12, "charge": -0.6, "hydrogen_bonds_accepted": 2, "angle_from_the_leaving_atom": 153}, {"atoms": "Ti2–O7", "group": "O(O)", "length_ang": 1.865, "bond_order": 0.89, "charge": -0.48, "hydrogen_bonds_accepted": 0, "angle_from_the_leaving_atom": 175}]}, {"point": "intermediate 2", "what": "an intermediate with the bond whole, and a new group other than water on the metal", "molecules": "TiH₆NO₅⁻ + 3 H₂O", "free_energy_at_25_C_kJ_per_mol": {"ωB97M-V": -64.4, "PBE0-D3(BJ)": -61.5, "r²SCAN-D4": -78.0, "LC-ωPBE-D3(BJ)": -52.5, "ωB97M-V in C-PCM": -79.9}, "energy_without_thermal_terms_by_ωB97M-V_kJ_per_mol": -139.0, "centre": "Ti2", "centre's_charge": 1.44, "centre's_neighbours": [{"atoms": "Ti2–N5", "group": "NH₃, which leaves", "length_ang": 2.288, "bond_order": 0.3, "charge": -0.79, "hydrogen_bonds_accepted": 0}, {"atoms": "Ti2–O1", "group": "OH", "length_ang": 1.904, "bond_order": 0.76, "charge": -0.82, "hydrogen_bonds_accepted": 1, "angle_from_the_leaving_atom": 169}, {"atoms": "Ti2–O3", "group": "OH", "length_ang": 1.938, "bond_order": 0.66, "charge": -0.86, "hydrogen_bonds_accepted": 1, "angle_from_the_leaving_atom": 83}, {"atoms": "Ti2–O4", "group": "OH", "length_ang": 1.903, "bond_order": 0.78, "charge": -0.88, "hydrogen_bonds_accepted": 0, "angle_from_the_leaving_atom": 83}, {"atoms": "Ti2–O6", "group": "O(O)", "length_ang": 1.891, "bond_order": 0.75, "charge": -0.51, "hydrogen_bonds_accepted": 0, "angle_from_the_leaving_atom": 87}, {"atoms": "Ti2–O7", "group": "O(O)", "length_ang": 1.917, "bond_order": 0.66, "charge": -0.5, "hydrogen_bonds_accepted": 1, "angle_from_the_leaving_atom": 86}]}, {"point": "saddle 4", "what": "Between the two ends of its descents, Ti2–N5 breaks.", "unstable_mode_per_cm": "142i", "that_mode_mostly_changes": ["Ti2–N5"], "free_energy_at_25_C_kJ_per_mol": {"ωB97M-V": -43.4, "PBE0-D3(BJ)": -42.7, "r²SCAN-D4": -57.6, "LC-ωPBE-D3(BJ)": -31.2, "ωB97M-V in C-PCM": -60.5}, "energy_without_thermal_terms_by_ωB97M-V_kJ_per_mol": -110.7, "centre": "Ti2", "centre's_charge": 1.44, "centre's_neighbours": [{"atoms": "Ti2–N5", "group": "NH₃, which leaves", "length_ang": 3.07, "bond_order": 0.06, "charge": -0.86, "hydrogen_bonds_accepted": 1}, {"atoms": "Ti2–O1", "group": "OH", "length_ang": 1.877, "bond_order": 0.83, "charge": -0.86, "hydrogen_bonds_accepted": 0, "angle_from_the_leaving_atom": 79}, {"atoms": "Ti2–O3", "group": "OH", "length_ang": 1.909, "bond_order": 0.7, "charge": -0.86, "hydrogen_bonds_accepted": 1, "angle_from_the_leaving_atom": 68}, {"atoms": "Ti2–O4", "group": "OH", "length_ang": 1.824, "bond_order": 0.99, "charge": -0.81, "hydrogen_bonds_accepted": 0, "angle_from_the_leaving_atom": 171}, {"atoms": "Ti2–O6", "group": "O(O)", "length_ang": 1.91, "bond_order": 0.68, "charge": -0.54, "hydrogen_bonds_accepted": 0, "angle_from_the_leaving_atom": 79}, {"atoms": "Ti2–O7", "group": "O(O)", "length_ang": 1.908, "bond_order": 0.67, "charge": -0.51, "hydrogen_bonds_accepted": 1, "angle_from_the_leaving_atom": 76}]}, "the products' complex"], "barrier_at_25_C_kJ_per_mol": {"ωB97M-V": 32.6, "PBE0-D3(BJ)": 27.8, "r²SCAN-D4": 20.5, "LC-ωPBE-D3(BJ)": 36.5, "ωB97M-V in C-PCM": 27.4}}, "other_minima": [{"point": "intermediate 3", "what": "an intermediate with the bond whole, and a new group other than water on the metal", "molecules": "TiH₈NO₆⁻ + 2 H₂O", "free_energy_at_25_C_kJ_per_mol": {"ωB97M-V": -9.4, "PBE0-D3(BJ)": 0.0, "r²SCAN-D4": -14.4, "LC-ωPBE-D3(BJ)": 1.2, "ωB97M-V in C-PCM": -15.9}, "energy_without_thermal_terms_by_ωB97M-V_kJ_per_mol": -90.0, "centre": "Ti2", "centre's_charge": 1.36, "centre's_neighbours": [{"atoms": "Ti2–N5", "group": "NH₃, which leaves", "length_ang": 2.465, "bond_order": 0.18, "charge": -0.83, "hydrogen_bonds_accepted": 0}, {"atoms": "Ti2–O1", "group": "OH", "length_ang": 2.005, "bond_order": 0.54, "charge": -0.9, "hydrogen_bonds_accepted": 1, "angle_from_the_leaving_atom": 78}, {"atoms": "Ti2–O3", "group": "OH", "length_ang": 1.972, "bond_order": 0.61, "charge": -0.88, "hydrogen_bonds_accepted": 1, "angle_from_the_leaving_atom": 79}, {"atoms": "Ti2–O4", "group": "O", "length_ang": 1.681, "bond_order": 1.78, "charge": -0.8, "hydrogen_bonds_accepted": 0, "angle_from_the_leaving_atom": 173}, {"atoms": "Ti2–O7", "group": "OH(O)", "length_ang": 2.483, "bond_order": 0.16, "charge": -0.42, "hydrogen_bonds_accepted": 0, "angle_from_the_leaving_atom": 80}, {"atoms": "Ti2–O10", "group": "OH", "length_ang": 1.911, "bond_order": 0.77, "charge": -0.9, "hydrogen_bonds_accepted": 0, "angle_from_the_leaving_atom": 87}]}], "ways_into_side_wells": [{"from": "the reactants' complex", "to": "intermediate 3", "point": "saddle 5", "what": "Between the two ends of its descents, Ti2–O7 forms and H17 moves from O6 to O8.", "unstable_mode_per_cm": "658i", "that_mode_mostly_changes": ["O6–H17", "O8–H17"], "free_energy_at_25_C_kJ_per_mol": {"ωB97M-V": -8.9, "PBE0-D3(BJ)": -0.9, "r²SCAN-D4": -15.7, "LC-ωPBE-D3(BJ)": -2.0, "ωB97M-V in C-PCM": -11.7}, "energy_without_thermal_terms_by_ωB97M-V_kJ_per_mol": -76.6, "centre": "Ti2", "centre's_charge": 1.36, "centre's_neighbours": [{"atoms": "Ti2–N5", "group": "NH₃, which leaves", "length_ang": 2.258, "bond_order": 0.32, "charge": -0.79, "hydrogen_bonds_accepted": 0}, {"atoms": "Ti2–O1", "group": "OH", "length_ang": 1.915, "bond_order": 0.75, "charge": -0.9, "hydrogen_bonds_accepted": 0, "angle_from_the_leaving_atom": 86}, {"atoms": "Ti2–O4", "group": "O", "length_ang": 1.666, "bond_order": 1.83, "charge": -0.77, "hydrogen_bonds_accepted": 0, "angle_from_the_leaving_atom": 96}, {"atoms": "Ti2–O7", "group": "OH(O)", "length_ang": 2.701, "bond_order": 0.09, "charge": -0.44, "hydrogen_bonds_accepted": 0, "angle_from_the_leaving_atom": 79}, {"atoms": "Ti2–O8", "group": "OH₂", "length_ang": 2.099, "bond_order": 0.38, "charge": -0.82, "hydrogen_bonds_accepted": 0, "angle_from_the_leaving_atom": 77}, {"atoms": "Ti2–O10", "group": "OH", "length_ang": 1.947, "bond_order": 0.66, "charge": -0.88, "hydrogen_bonds_accepted": 1, "angle_from_the_leaving_atom": 157}], "other_changing_bonds": [{"atoms": "O6–H17", "length_ang": 1.229, "bond_order": 0.4}, {"atoms": "O8–H17", "length_ang": 1.189, "bond_order": 0.45}]}], "net_reaction": {"about": "That bond's reaction with the neutral reagent, between separate molecules in the continuum with no explicit water, each at 1 mol/L but for water, which is pure. The form of [NH2][Ti]([OH])([OH])[OH] that is used has NH₃(Ti) and O(Ti) in place of the named form's NH₂(Ti) and OH(Ti), since none was found that is clearly lower by ωB97M-V. Against eight measured equilibria, ωB97M-V's net reactions are 28 kJ/mol (109%) too favourable for the four in which HF replaces a borate's OH, and 6 (47%) off on average for the rest.", "smiles": "OO + [NH2][Ti]([OH])([OH])[OH] >> N + O[O][Ti]([OH])([OH])[OH]", "free_energy_at_25_C_kJ_per_mol": {"ωB97M-V": -15.9, "PBE0-D3(BJ)": -13.8, "r²SCAN-D4": -28.0, "LC-ωPBE-D3(BJ)": -6.2, "CCSD(T)": 12.2, "ωB97M-V in C-PCM": -28.2}, "energy_without_thermal_terms_by_ωB97M-V_kJ_per_mol": -8.0}, "other_saddles_or_held_points": {"about": "These are the structures' own B3LYP-D4 energies, with no thermal terms, above the reactants' complex. None is on the paths above.", "list": [{"between": ["intermediate 3", "intermediate 1"], "is_a_saddle": true, "energy_kJ_per_mol": 39.8, "changing_bonds_ang": ["O–H 1.22", "O–H 1.20"]}, {"between": ["the products' complex", "intermediate 3"], "is_a_saddle": true, "energy_kJ_per_mol": 47.4, "changing_bonds_ang": ["Ti–N 3.15"]}]}, "starts_in_the_search": 9510, "series": ["M(OH)₃–NH₂, in which what changes is the element M", "Ti(OH)₃–NH₂ with each etchant"], "structures_ang": {"the separate cluster": ["N -1.482 -0.209 -0.173", "Ti 0.595 0.201 0.164", "O 1.328 -1.331 0.908", "O 0.614 1.493 1.204", "O 1.339 0.599 -1.489", "H -1.970 0.594 -0.584", "H -1.625 -1.001 -0.810", "H 1.581 -1.404 1.841", "H -1.974 -0.436 0.698", "H 1.593 1.494 -1.760"], "the reactants' complex": ["O -1.219 0.454 1.316", "Ti 0.727 0.135 1.351", "O 1.129 1.977 0.918", "O 1.306 -0.066 2.909", "N -0.054 -1.966 1.079", "O -1.597 0.326 -1.908", "O -2.339 -0.372 -0.885", "O -0.551 2.832 -1.067", "O 0.608 -1.123 -2.236", "O 1.952 -0.534 -0.029", "H -1.452 1.386 1.442", "H 1.347 2.578 1.645", "H -0.789 -0.255 -2.044", "H -0.768 -2.207 1.769", "H -0.485 -2.078 0.157", "H 0.686 -2.667 1.149", "H -0.949 1.980 -1.342", "H 0.068 2.580 -0.338", "H 0.453 -2.079 -2.219", "H 1.153 -0.927 -1.415", "H 2.694 0.056 -0.226", "H -1.919 -0.030 -0.025"], "saddle 1": ["O -0.245 1.636 -2.250", "Ti 0.244 -0.161 -1.694", "O 2.116 -0.062 -2.018", "O -0.264 -1.178 -2.916", "N 0.624 -1.736 -0.136", "O 0.767 1.183 0.351", "O 0.568 2.591 0.034", "O -1.125 0.588 1.728", "O -1.734 -0.205 -0.661", "O 0.181 -1.277 3.146", "H -1.068 1.773 -2.740", "H 2.599 0.481 -1.376", "H -0.109 -2.450 -0.134", "H 0.683 -1.386 0.825", "H 1.504 -2.220 -0.329", "H 0.168 2.503 -0.876", "H -1.544 1.362 2.130", "H -0.180 0.939 1.104", "H -2.170 -1.070 -0.662", "H -1.664 0.084 0.306", "H 0.984 -0.843 3.471", "H -0.333 -0.552 2.696"], "intermediate 1": ["O -0.387 1.510 -1.510", "Ti 0.408 -0.270 -1.358", "O -1.238 -1.215 -1.083", "O 1.076 -0.621 -2.845", "N 1.356 -1.942 -0.214", "O 1.683 0.637 -0.069", "O 1.778 2.083 -0.184", "O -2.276 1.937 0.454", "O 0.692 0.214 2.392", "O -1.835 -0.665 1.550", "H -0.594 1.842 -2.396", "H -1.355 -2.105 -1.446", "H 1.030 -1.969 0.756", "H 2.377 -1.882 -0.182", "H 1.121 -2.847 -0.627", "H 0.953 2.269 -0.705", "H -2.229 1.070 0.912", "H -1.620 1.838 -0.277", "H 0.583 1.077 2.818", "H 1.088 0.413 1.498", "H -1.661 -0.970 0.626", "H -0.949 -0.403 1.891"], "saddle 2": ["O -1.331 -1.024 0.367", "Ti 0.318 -1.046 -0.633", "O 1.157 2.806 -0.717", "O -0.086 -0.350 -2.111", "N 0.656 -2.160 2.213", "O 2.101 -0.379 -0.146", "O 1.186 0.524 0.559", "O -1.189 2.134 -1.881", "O -2.502 1.383 0.461", "O 0.743 -2.861 -0.949", "H -1.052 -1.374 1.236", "H 1.239 1.400 0.050", "H -2.136 1.854 1.224", "H 0.556 -1.707 3.124", "H 1.647 -2.090 1.966", "H 0.712 -3.203 -1.854", "H 1.838 2.885 -1.403", "H -0.830 1.230 -2.076", "H -2.071 0.480 0.485", "H 0.301 2.672 -1.210", "H -1.722 1.980 -1.065", "H 0.464 -3.153 2.358"], "the products' complex": ["O -0.672 -0.116 -1.364", "Ti 1.027 -0.622 -0.970", "O 1.604 0.622 0.356", "O 0.900 -2.235 0.000", "N -1.371 2.383 -1.997", "O 1.827 -1.343 -2.532", "O 2.307 0.015 -2.206", "O -0.544 -1.890 2.321", "O -2.537 -0.917 0.572", "O 0.554 0.626 2.834", "H 0.983 0.665 1.936", "H 2.435 1.109 0.262", "H 1.556 -2.946 -0.067", "H -2.169 2.712 -1.448", "H -1.629 2.485 -2.982", "H -0.937 0.846 -1.615", "H -1.924 -0.631 -0.143", "H 0.005 -2.111 1.531", "H 1.290 0.612 3.464", "H -1.928 -1.277 1.255", "H -0.174 -1.027 2.618", "H -0.605 3.039 -1.824"], "saddle 3": ["O -0.482 1.525 -1.656", "Ti -0.444 0.208 -0.347", "O -1.978 -0.745 0.054", "O 0.900 0.383 0.951", "N -1.484 1.812 0.970", "O 0.664 -2.206 -0.773", "O 0.398 -0.979 -1.514", "O 1.746 2.945 1.382", "O 2.811 -1.582 0.523", "O -1.649 -3.358 -0.838", "H -1.278 2.029 -1.885", "H -2.018 -1.679 -0.267", "H 1.676 -0.223 0.871", "H -2.374 2.131 0.579", "H -0.896 2.640 1.091", "H -1.686 1.454 1.907", "H 1.453 2.013 1.212", "H 1.715 3.369 0.512", "H 3.500 -1.346 -0.115", "H 2.021 -1.903 -0.034", "H -0.702 -2.985 -0.862", "H -1.894 -3.504 -1.764"], "intermediate 2": ["O -1.012 -0.755 -1.252", "Ti -0.122 -1.038 0.408", "O -0.699 0.702 1.038", "O -1.206 -2.546 0.822", "N 0.541 -1.286 2.584", "O 1.448 -1.969 -0.085", "O 1.691 -0.526 0.054", "O -0.614 1.470 -2.745", "O -1.339 2.879 -0.438", "O 2.114 0.875 -2.297", "H -1.349 -1.533 -1.720", "H -0.218 1.121 1.766", "H -0.911 -3.260 1.404", "H 1.237 -0.590 2.864", "H 0.965 -2.203 2.740", "H 1.985 0.332 -1.484", "H -0.847 2.122 -2.046", "H -0.800 0.610 -2.288", "H -0.717 3.564 -0.151", "H -1.111 2.080 0.113", "H 1.201 1.158 -2.527", "H -0.238 -1.207 3.241"], "saddle 4": ["O -1.252 -2.519 1.024", "Ti -0.338 -1.099 0.207", "O -0.889 0.487 1.117", "O -1.168 -0.955 -1.411", "N 0.786 -0.973 3.061", "O 1.294 -2.072 0.016", "O 1.490 -0.613 -0.047", "O -0.630 1.407 -2.731", "O -0.733 2.721 -0.365", "O 1.982 0.314 -2.603", "H -0.804 -3.238 1.492", "H -0.416 0.485 1.971", "H -1.019 -0.147 -1.962", "H 1.517 -0.345 3.404", "H 1.263 -1.822 2.750", "H 1.842 -0.066 -1.703", "H -0.721 1.989 -1.931", "H -1.218 1.776 -3.407", "H -1.531 3.242 -0.194", "H -0.804 1.927 0.236", "H 1.124 0.740 -2.799", "H 0.225 -1.238 3.874"], "intermediate 3": ["O 1.698 1.528 1.238", "Ti -0.263 1.111 1.222", "O -1.691 -0.076 0.559", "O -0.557 1.045 2.876", "N 0.331 0.953 -1.165", "O 2.285 -0.941 1.300", "O 0.851 -1.108 1.217", "O 0.630 -2.319 -1.136", "O -1.922 -1.572 -1.577", "O -0.976 2.839 0.827", "H 1.978 1.918 2.079", "H -2.278 -0.406 1.254", "H 2.301 0.077 1.267", "H -0.477 0.933 -1.791", "H 0.915 1.739 -1.458", "H 0.866 0.104 -1.361", "H -0.311 -2.131 -1.400", "H 0.696 -3.283 -1.068", "H -2.029 -0.988 -2.342", "H -1.878 -0.959 -0.776", "H -0.911 3.111 -0.101", "H 0.743 -1.576 0.334"], "saddle 5": ["O 1.111 -1.454 2.190", "Ti 0.007 -1.669 0.640", "O 1.460 0.469 -2.436", "O -0.453 -3.268 0.716", "N -1.681 -0.867 1.908", "O -0.443 1.449 -0.522", "O 0.473 0.988 0.510", "O -1.273 -0.790 -0.773", "O 0.380 3.914 -1.332", "O 1.404 -1.634 -0.715", "H 1.502 -0.576 2.316", "H 0.799 1.002 -1.951", "H 1.511 -0.346 -1.872", "H -1.654 0.150 2.012", "H -1.653 -1.259 2.853", "H -2.595 -1.097 1.514", "H -0.961 0.358 -0.745", "H -1.067 -1.100 -1.667", "H 0.090 3.011 -1.051", "H 1.183 3.761 -1.851", "H 1.701 -2.492 -1.048", "H 0.158 1.451 1.305"]}, "run_times": ["search by a learned potential (OrbMol-v2) plus a model of solvation, 7 runs (10 to 22 atoms): 38 to 2,489 s each on 16 vCPUs (AMD EPYC, Intel Xeon).", "convergence of saddles, with the descents to their ends, by B3LYP-D4 in C-PCM water, in PySCF, 11 runs (22 atoms): 329 to 967 s each on 8 vCPUs (AMD EPYC, Intel Xeon).", "relaxation of the lowest candidates by B3LYP-D4 in C-PCM water, in PySCF, 7 runs (22 atoms): 104 to 714 s each on 8 vCPUs (AMD EPYC, Intel Xeon).", "vibrations by B3LYP-D4 in C-PCM water, in PySCF, 12 runs (22 atoms): 359 to 802 s each on 16 vCPUs (AMD EPYC, Intel Xeon).", "def2-TZVPD single points in PySCF, in four functionals in SMD water, and in ωB97M-V also in C-PCM and a vacuum, 24 runs (4 to 22 atoms): 14 to 1,114 s each on 4 vCPUs (AMD EPYC, Intel Xeon).", "search by a learned potential (OrbMol-v2) plus a model of solvation, 4 runs (4 to 10 atoms): 14 to 238 s each on 4 vCPUs (AMD EPYC).", "relaxation of the lowest candidates by B3LYP-D4 in C-PCM water, in PySCF, 6 runs (4 to 12 atoms): 19 to 139 s each on 4 vCPUs (AMD EPYC, Intel Xeon).", "vibrations by B3LYP-D4 in C-PCM water, in PySCF, 6 runs (4 to 12 atoms): 12 to 189 s each on 4 vCPUs (AMD EPYC, Intel Xeon).", "search by a learned potential (OrbMol-v2) plus a model of solvation, with no result as it stopped with an error: 42 s on 16 vCPUs (Intel Xeon)."]}